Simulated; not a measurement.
{"material": "amorphous B₂O₃ on GaN", "family": "amorphous insulators on GaN and silicon carbide", "design": {"channel": "GaN", "host": "B", "guest": null, "share": 0.2, "nitrogen": 0}, "what": "one periodic stack of amorphous B₂O₃ and GaN(0001), with two interfaces", "formula": "Ga120B56H18N120O93", "method": "Quenched from the melt with the learned potential PET-MAD, and partly relaxed in r²SCAN with the channel's inner planes held. The barriers use this stack's line-up, HSE06 edges for the channel, and dielectric-dependent PBE0 edges for the vibrating glass. The channel is two mirrored halves, whose backs are capped with hydrogen and face each other across a gap.", "check_against_measurements": {"summary": "Barriers for holes were compared with 18 photoemission values from three groups, mostly of simple oxides on GaN. A change of insulator within one group's values was 0.63 eV off, against 1.03 eV for predicting no change, but among the metal oxides alone it was hardly better than predicting no change. Barriers for electrons failed the same check (1.6 eV off, no better than no change), and oxynitrides, the interface's own dipole and the other properties are unchecked.", "properties": {"barrier for holes": {"bar": "missed, with an error in a change of 0.63 eV, where 0.5 was allowed and predicting no change gives 1.03", "least_change_taken_as_resolved": "0.65 eV"}}, "failed": {"barrier for electrons": "an error in a change of 1.63 eV, against a bar of 0.50 and 1.60 for predicting no change"}}, "known_limit": "Against 12 measured cases on GaN and SiC, ten of this method's conduction edges were within about 0.8 eV, as often high as low. MgO's was about 3 eV too low, and that of an oxide of Al and Ti 1.5 eV too high. So a change in the barrier for electrons between insulators was no better than predicting none.", "caveats": ["By our own rule, a cell is partly crystallised if its cations' strongest Bragg peak is over half a perfect crystal's. Glassy ones have 0.15 to 0.4 of it, and some lie between.", "The hybrid's gaps of these glasses can miss those of real films by about 2 eV either way. Silica's is 9.9 eV against a measured 8.9 (Afanas'ev and Stesmans, 2000), and MgO's barriers on GaN are 2.3 eV for holes and 0.1 for electrons, against a measured 1.2 and 2.8 (Supardan and colleagues, 2019)."], "quench_ps": 14.1, "partly_crystallised": false, "strongest_bragg_peak_of_the_cations": 0.147, "barriers_ev": {"electrons": 4.546, "holes": 2.683}, "r2scan_gap_at_one_k_point_ev": 2.38, "largest_force_left_ev_angstrom": 0.05, "structure_from_learned_potential": {"lattice_angstrom": [[9.567, 5.524, 0.0], [-9.567, 5.524, 0.0], [0.0, 0.0, 48.188]], "sites_fractional": [["Ga", 0.0025, 0.4978, 0.5864], ["Ga", 0.1603, 0.8318, 0.5806], ["Ga", 0.997, 0.9978, 0.5819], ["Ga", 0.165, 0.3311, 0.5807], ["Ga", 0.3314, 0.6674, 0.5803], ["Ga", 0.3311, 0.1652, 0.5813], ["Ga", 0.499, 0.5046, 0.582], ["Ga", 0.6679, 0.83, 0.5784], ["Ga", 0.5033, 0.9991, 0.5784], ["Ga", 0.6583, 0.3295, 0.5829], ["Ga", 0.8318, 0.667, 0.5833], ["Ga", 0.83, 0.1646, 0.5813], ["N", 0.1613, 0.6639, 0.5697], ["N", 0.3343, 0.9991, 0.5692], ["N", 0.1658, 0.1637, 0.5687], ["N", 0.3316, 0.5011, 0.5684], ["N", 0.5006, 0.8319, 0.5663], ["N", 0.4948, 0.3351, 0.5691], ["N", 0.6672, 0.6644, 0.5676], ["N", 0.8303, 0.9996, 0.5679], ["N", 0.6652, 0.1691, 0.5679], ["N", 0.8323, 0.496, 0.5719], ["N", 0.9945, 0.8318, 0.5678], ["N", 0.9963, 0.3322, 0.5694], ["Ga", 0.1649, 0.6654, 0.5287], ["Ga", 0.3332, 0.9999, 0.528], ["Ga", 0.1664, 0.166, 0.5282], ["Ga", 0.3337, 0.5003, 0.5281], ["Ga", 0.5001, 0.8328, 0.5268], ["Ga", 0.4996, 0.3339, 0.5285], ["Ga", 0.6672, 0.6659, 0.5277], ["Ga", 0.8333, 0.0004, 0.5278], ["Ga", 0.6672, 0.1678, 0.5278], ["Ga", 0.8339, 0.4996, 0.5298], ["Ga", 0.9983, 0.833, 0.5281], ["Ga", 0.9994, 0.3341, 0.5288], ["N", 0.0, 0.5, 0.5151], ["N", 0.1667, 0.8333, 0.5151], ["N", 0.0, 0.0, 0.5151], ["N", 0.1667, 0.3333, 0.5151], ["N", 0.3333, 0.6667, 0.5151], ["N", 0.3333, 0.1667, 0.5151], ["N", 0.5, 0.5, 0.5151], ["N", 0.6667, 0.8333, 0.5151], ["N", 0.5, 0.0, 0.5151], ["N", 0.6667, 0.3333, 0.5151], ["N", 0.8333, 0.6667, 0.5151], ["N", 0.8333, 0.1667, 0.5151], ["Ga", 0.0, 0.5, 0.4745], ["Ga", 0.1667, 0.8333, 0.4745], ["Ga", 0.0, 0.0, 0.4745], ["Ga", 0.1667, 0.3333, 0.4745], ["Ga", 0.3333, 0.6667, 0.4745], ["Ga", 0.3333, 0.1667, 0.4745], ["Ga", 0.5, 0.5, 0.4745], ["Ga", 0.6667, 0.8333, 0.4745], ["Ga", 0.5, 0.0, 0.4745], ["Ga", 0.6667, 0.3333, 0.4745], ["Ga", 0.8333, 0.6667, 0.4745], ["Ga", 0.8333, 0.1667, 0.4745], ["N", 0.1667, 0.6667, 0.4612], ["N", 0.3333, 1.0, 0.4612], ["N", 0.1667, 0.1667, 0.4612], ["N", 0.3333, 0.5, 0.4612], ["N", 0.5, 0.8333, 0.4612], ["N", 0.5, 0.3333, 0.4612], ["N", 0.6667, 0.6667, 0.4612], ["N", 0.8333, 1.0, 0.4612], ["N", 0.6667, 0.1667, 0.4612], ["N", 0.8333, 0.5, 0.4612], ["N", 0.0, 0.8333, 0.4612], ["N", 1.0, 0.3333, 0.4612], ["Ga", 0.1667, 0.6667, 0.4206], ["Ga", 0.3333, 1.0, 0.4206], ["Ga", 0.1667, 0.1667, 0.4206], ["Ga", 0.3333, 0.5, 0.4206], ["Ga", 0.5, 0.8333, 0.4206], ["Ga", 0.5, 0.3333, 0.4206], ["Ga", 0.6667, 0.6667, 0.4206], ["Ga", 0.8333, 1.0, 0.4206], ["Ga", 0.6667, 0.1667, 0.4206], ["Ga", 0.8333, 0.5, 0.4206], ["Ga", 0.0, 0.8333, 0.4206], ["Ga", 1.0, 0.3333, 0.4206], ["N", 0.0, 0.5, 0.4073], ["N", 0.1667, 0.8333, 0.4073], ["N", 0.0, 0.0, 0.4073], ["N", 0.1667, 0.3333, 0.4073], ["N", 0.3333, 0.6667, 0.4073], ["N", 0.3333, 0.1667, 0.4073], ["N", 0.5, 0.5, 0.4073], ["N", 0.6667, 0.8333, 0.4073], ["N", 0.5, 0.0, 0.4073], ["N", 0.6667, 0.3333, 0.4073], ["N", 0.8333, 0.6667, 0.4073], ["N", 0.8333, 0.1667, 0.4073], ["Ga", 0.0, 0.5, 0.3667], ["Ga", 0.1667, 0.8333, 0.3667], ["Ga", 0.0, 0.0, 0.3667], ["Ga", 0.1667, 0.3333, 0.3667], ["Ga", 0.3333, 0.6667, 0.3667], ["Ga", 0.3333, 0.1667, 0.3667], ["Ga", 0.5, 0.5, 0.3667], ["Ga", 0.6667, 0.8333, 0.3667], ["Ga", 0.5, 0.0, 0.3667], ["Ga", 0.6667, 0.3333, 0.3667], ["Ga", 0.8333, 0.6667, 0.3667], ["Ga", 0.8333, 0.1667, 0.3667], ["N", 0.1667, 0.6667, 0.3534], ["N", 0.3333, 1.0, 0.3534], ["N", 0.1667, 0.1667, 0.3534], ["N", 0.3333, 0.5, 0.3534], ["N", 0.5, 0.8333, 0.3534], ["N", 0.5, 0.3333, 0.3534], ["N", 0.6667, 0.6667, 0.3534], ["N", 0.8333, 1.0, 0.3534], ["N", 0.6667, 0.1667, 0.3534], ["N", 0.8333, 0.5, 0.3534], ["N", 0.0, 0.8333, 0.3534], ["N", 1.0, 0.3333, 0.3534], ["H", 0.3333, 1.0, 0.3322], ["H", 0.1667, 0.1667, 0.3322], ["H", 0.3333, 0.5, 0.3322], ["H", 0.5, 0.8333, 0.3322], ["H", 0.6667, 0.6667, 0.3322], ["H", 0.6667, 0.1667, 0.3322], ["H", 0.8333, 0.5, 0.3322], ["H", 0.0, 0.8333, 0.3322], ["H", 1.0, 0.3333, 0.3322], ["Ga", 0.9982, 0.4918, 0.9993], ["Ga", 0.17, 0.8328, 0.003], ["Ga", 0.9993, 0.9945, 0.9996], ["Ga", 0.1598, 0.3302, 0.9988], ["Ga", 0.3326, 0.6664, 0.0016], ["Ga", 0.329, 0.1593, 0.0005], ["Ga", 0.496, 0.4976, 0.9995], ["Ga", 0.6598, 0.8279, 0.9986], ["Ga", 0.4988, 0.9975, 0.0021], ["Ga", 0.6665, 0.3279, 0.0011], ["Ga", 0.8345, 0.6697, 0.9986], ["Ga", 0.8319, 0.1597, 0.0018], ["N", 0.164, 0.6623, 0.0131], ["N", 0.3341, 0.998, 0.0152], ["N", 0.1648, 0.1655, 0.0125], ["N", 0.3288, 0.4975, 0.0127], ["N", 0.4977, 0.8308, 0.0143], ["N", 0.4978, 0.3296, 0.0119], ["N", 0.6642, 0.6632, 0.0126], ["N", 0.8297, 0.9903, 0.0129], ["N", 0.6655, 0.1641, 0.0154], ["N", 0.8325, 0.4994, 0.0114], ["N", 0.003, 0.8301, 0.0142], ["N", 0.9947, 0.327, 0.0146], ["Ga", 0.1661, 0.6656, 0.0541], ["Ga", 0.3339, 0.0003, 0.0549], ["Ga", 0.166, 0.1667, 0.0532], ["Ga", 0.3325, 0.4991, 0.0535], ["Ga", 0.5005, 0.8333, 0.0543], ["Ga", 0.4998, 0.333, 0.0534], ["Ga", 0.6667, 0.6666, 0.0531], ["Ga", 0.8327, 0.9981, 0.0535], ["Ga", 0.667, 0.1666, 0.0548], ["Ga", 0.8337, 0.5006, 0.053], ["Ga", 0.9999, 0.8329, 0.0541], ["Ga", 0.9995, 0.3325, 0.0542], ["N", 0.0, 0.5, 0.0672], ["N", 0.1667, 0.8333, 0.0672], ["N", 0.0, 0.0, 0.0672], ["N", 0.1667, 0.3333, 0.0672], ["N", 0.3333, 0.6667, 0.0672], ["N", 0.3333, 0.1667, 0.0672], ["N", 0.5, 0.5, 0.0672], ["N", 0.6667, 0.8333, 0.0672], ["N", 0.5, 0.0, 0.0672], ["N", 0.6667, 0.3333, 0.0672], ["N", 0.8333, 0.6667, 0.0672], ["N", 0.8333, 0.1667, 0.0672], ["Ga", 0.0, 0.5, 0.1078], ["Ga", 0.1667, 0.8333, 0.1078], ["Ga", 0.0, 0.0, 0.1078], ["Ga", 0.1667, 0.3333, 0.1078], ["Ga", 0.3333, 0.6667, 0.1078], ["Ga", 0.3333, 0.1667, 0.1078], ["Ga", 0.5, 0.5, 0.1078], ["Ga", 0.6667, 0.8333, 0.1078], ["Ga", 0.5, 0.0, 0.1078], ["Ga", 0.6667, 0.3333, 0.1078], ["Ga", 0.8333, 0.6667, 0.1078], ["Ga", 0.8333, 0.1667, 0.1078], ["N", 0.1667, 0.6667, 0.1211], ["N", 0.3333, 1.0, 0.1211], ["N", 0.1667, 0.1667, 0.1211], ["N", 0.3333, 0.5, 0.1211], ["N", 0.5, 0.8333, 0.1211], ["N", 0.5, 0.3333, 0.1211], ["N", 0.6667, 0.6667, 0.1211], ["N", 0.8333, 1.0, 0.1211], ["N", 0.6667, 0.1667, 0.1211], ["N", 0.8333, 0.5, 0.1211], ["N", 0.0, 0.8333, 0.1211], ["N", 1.0, 0.3333, 0.1211], ["Ga", 0.1667, 0.6667, 0.1617], ["Ga", 0.3333, 1.0, 0.1617], ["Ga", 0.1667, 0.1667, 0.1617], ["Ga", 0.3333, 0.5, 0.1617], ["Ga", 0.5, 0.8333, 0.1617], ["Ga", 0.5, 0.3333, 0.1617], ["Ga", 0.6667, 0.6667, 0.1617], ["Ga", 0.8333, 1.0, 0.1617], ["Ga", 0.6667, 0.1667, 0.1617], ["Ga", 0.8333, 0.5, 0.1617], ["Ga", 0.0, 0.8333, 0.1617], ["Ga", 1.0, 0.3333, 0.1617], ["N", 0.0, 0.5, 0.175], ["N", 0.1667, 0.8333, 0.175], ["N", 0.0, 0.0, 0.175], ["N", 0.1667, 0.3333, 0.175], ["N", 0.3333, 0.6667, 0.175], ["N", 0.3333, 0.1667, 0.175], ["N", 0.5, 0.5, 0.175], ["N", 0.6667, 0.8333, 0.175], ["N", 0.5, 0.0, 0.175], ["N", 0.6667, 0.3333, 0.175], ["N", 0.8333, 0.6667, 0.175], ["N", 0.8333, 0.1667, 0.175], ["Ga", 0.0, 0.5, 0.2156], ["Ga", 0.1667, 0.8333, 0.2156], ["Ga", 0.0, 0.0, 0.2156], ["Ga", 0.1667, 0.3333, 0.2156], ["Ga", 0.3333, 0.6667, 0.2156], ["Ga", 0.3333, 0.1667, 0.2156], ["Ga", 0.5, 0.5, 0.2156], ["Ga", 0.6667, 0.8333, 0.2156], ["Ga", 0.5, 0.0, 0.2156], ["Ga", 0.6667, 0.3333, 0.2156], ["Ga", 0.8333, 0.6667, 0.2156], ["Ga", 0.8333, 0.1667, 0.2156], ["N", 0.1667, 0.6667, 0.2289], ["N", 0.3333, 1.0, 0.2289], ["N", 0.1667, 0.1667, 0.2289], ["N", 0.3333, 0.5, 0.2289], ["N", 0.5, 0.8333, 0.2289], ["N", 0.5, 0.3333, 0.2289], ["N", 0.6667, 0.6667, 0.2289], ["N", 0.8333, 1.0, 0.2289], ["N", 0.6667, 0.1667, 0.2289], ["N", 0.8333, 0.5, 0.2289], ["N", 0.0, 0.8333, 0.2289], ["N", 1.0, 0.3333, 0.2289], ["H", 0.3333, 1.0, 0.25], ["H", 0.1667, 0.1667, 0.25], ["H", 0.3333, 0.5, 0.25], ["H", 0.5, 0.8333, 0.25], ["H", 0.6667, 0.6667, 0.25], ["H", 0.6667, 0.1667, 0.25], ["H", 0.8333, 0.5, 0.25], ["H", 0.0, 0.8333, 0.25], ["H", 1.0, 0.3333, 0.25], ["B", 0.2797, 0.7747, 0.9478], ["B", 0.7921, 0.0841, 0.7786], ["O", 0.3573, 0.0362, 0.7409], ["B", 0.4164, 0.8313, 0.6922], ["B", 0.0965, 0.2709, 0.8201], ["B", 0.1294, 0.4011, 0.6343], ["O", 0.3706, 0.7304, 0.6167], ["O", 0.4873, 0.6129, 0.8759], ["O", 0.6064, 0.2518, 0.9163], ["O", 0.282, 0.9917, 0.9218], ["O", 0.1272, 0.4432, 0.7562], ["O", 0.0813, 0.0102, 0.8081], ["O", 0.6655, 0.0423, 0.6594], ["O", 0.7511, 0.4255, 0.884], ["O", 0.7479, 0.996, 0.8003], ["O", 0.4663, 0.5059, 0.962], ["B", 0.6612, 0.1248, 0.9619], ["B", 0.9393, 0.2288, 0.9053], ["O", 0.1451, 0.9415, 0.7664], ["B", 0.5035, 0.8241, 0.6196], ["O", 0.0806, 0.4898, 0.6235], ["O", 0.8951, 0.9768, 0.6631], ["O", 0.1349, 0.8601, 0.6166], ["O", 0.0883, 0.7752, 0.6992], ["O", 0.5147, 0.5768, 0.8282], ["O", 0.2123, 0.8659, 0.8803], ["B", 0.5808, 0.3037, 0.6789], ["B", 0.1298, 0.0771, 0.8334], ["O", 0.6246, 0.1867, 0.8707], ["O", 0.7794, 0.2021, 0.7797], ["B", 0.7642, 0.472, 0.7095], ["B", 0.4893, 0.0522, 0.7405], ["O", 0.6122, 0.7919, 0.6188], ["O", 0.7943, 0.1725, 0.7203], ["O", 0.2939, 0.7582, 0.7056], ["O", 0.9619, 0.0125, 0.6175], ["O", 0.4708, 0.2888, 0.7986], ["O", 0.476, 0.28, 0.6606], ["O", 0.4663, 0.692, 0.9203], ["O", 0.3842, 0.0871, 0.8621], ["B", 0.678, 0.8649, 0.8108], ["B", 0.246, 0.0607, 0.6426], ["O", 0.6282, 0.2111, 0.6798], ["O", 0.5962, 0.8459, 0.8333], ["B", 0.3313, 0.6917, 0.8029], ["O", 0.6186, 0.4262, 0.9495], ["O", 0.0998, 0.4206, 0.7084], ["B", 0.9287, 0.8386, 0.9497], ["B", 0.4812, 0.2502, 0.6335], ["O", 0.9364, 0.5789, 0.6305], ["O", 0.4287, 0.7521, 0.7811], ["B", 0.5421, 0.4891, 0.9424], ["O", 0.2412, 0.8602, 0.9635], ["B", 0.6, 0.7692, 0.6779], ["B", 0.5469, 0.5725, 0.8554], ["O", 0.7793, 0.1217, 0.965], ["O", 0.5472, 0.5284, 0.9153], ["B", 0.2838, 0.9992, 0.9499], ["O", 0.9468, 0.8464, 0.9212], ["O", 0.7061, 0.8603, 0.6944], ["O", 0.4864, 0.9759, 0.6934], ["B", 0.855, 0.0027, 0.8848], ["O", 0.8527, 0.6117, 0.7098], ["O", 0.9584, 0.2851, 0.879], ["O", 0.1718, 0.7161, 0.6488], ["O", 0.9995, 0.9632, 0.963], ["O", 0.8377, 0.6635, 0.8894], ["O", 0.5126, 0.9468, 0.75], ["O", 0.1198, 0.3232, 0.9622], ["O", 0.798, 0.1598, 0.6189], ["O", 0.8117, 0.6935, 0.6202], ["B", 0.1562, 0.7141, 0.7112], ["O", 0.1728, 0.3337, 0.6179], ["B", 0.5841, 0.6573, 0.633], ["B", 0.7397, 0.5408, 0.8786], ["B", 0.5904, 0.0744, 0.6775], ["O", 0.6394, 0.5304, 0.7927], ["O", 0.3098, 0.0451, 0.8023], ["B", 0.95, 0.6985, 0.6912], ["O", 0.1436, 0.0032, 0.8547], ["O", 0.1365, 0.0676, 0.652], ["O", 0.2561, 0.7653, 0.9204], ["B", 0.2468, 0.9863, 0.8655], ["B", 0.684, 0.0685, 0.6318], ["O", 0.7115, 0.3648, 0.7911], ["B", 0.9358, 0.2041, 0.8563], ["B", 0.8859, 0.6649, 0.6389], ["O", 0.5195, 0.5365, 0.6195], ["O", 0.9807, 0.2668, 0.8308], ["O", 0.8005, 0.3875, 0.7234], ["O", 0.2167, 0.565, 0.8001], ["B", 0.0385, 0.3715, 0.9511], ["O", 0.528, 0.0185, 0.9636], ["O", 0.6422, 0.4213, 0.6942], ["O", 0.2853, 0.9681, 0.6527], ["O", 0.6015, 0.7889, 0.962], ["B", 0.4072, 0.8405, 0.7649], ["B", 0.0812, 0.4411, 0.6812], ["B", 0.863, 0.7902, 0.899], ["O", 0.9739, 0.3208, 0.926], ["O", 0.5502, 0.1234, 0.7989], ["B", 0.0519, 0.5786, 0.6448], ["B", 0.6589, 0.2905, 0.8897], ["B", 0.196, 0.8404, 0.6397], ["O", 0.6929, 0.758, 0.8004], ["O", 0.352, 0.7156, 0.9606], ["B", 0.9995, 0.0203, 0.6441], ["O", 0.8763, 0.0617, 0.8587], ["O", 0.856, 0.0639, 0.7564], ["B", 0.6331, 0.3184, 0.941], ["B", 0.4843, 0.7298, 0.9476], ["O", 0.6376, 0.5251, 0.8605], ["O", 0.9126, 0.7196, 0.6652], ["O", 0.0206, 0.4761, 0.9625], ["O", 0.355, 0.7674, 0.8268], ["B", 0.1754, 1.0, 0.7921], ["B", 0.8419, 0.9643, 0.6888], ["B", 0.4424, 0.1534, 0.8002], ["O", 0.147, 0.3288, 0.795], ["O", 0.5969, 0.2839, 0.6191], ["O", 0.5944, 0.1847, 0.736], ["O", 0.9135, 0.0538, 0.7098], ["B", 0.2465, 0.8717, 0.9072], ["O", 0.8094, 0.8622, 0.8853], ["O", 0.2758, 0.8253, 0.7657], ["O", 0.3182, 0.1146, 0.9637], ["O", 0.4932, 0.9477, 0.8592], ["O", 0.8491, 0.7101, 0.9618], ["O", 0.6759, 0.2657, 0.9627], ["O", 0.0162, 0.5106, 0.6717], ["B", 0.5011, 0.6127, 0.904], ["O", 0.8816, 0.0849, 0.9079], ["B", 0.4995, 0.0709, 0.8642], ["B", 0.1625, 0.449, 0.7832], ["B", 0.6064, 0.3953, 0.7947], ["B", 0.6821, 0.2289, 0.7906], ["B", 0.4811, 0.8546, 0.8393], ["B", 0.1064, 0.4932, 0.7319], ["B", 0.7304, 0.246, 0.7271], ["B", 0.2568, 0.9321, 0.7567], ["O", 0.0937, 0.6097, 0.7304], ["O", 0.3435, 0.1637, 0.622], ["O", 0.5541, 0.9709, 0.6169], ["O", 0.4709, 0.7596, 0.679], ["O", 0.1577, 0.2103, 0.836], ["O", 0.6108, 0.6773, 0.6604], ["B", 0.6139, 0.6202, 0.8074], ["O", 0.1337, 0.3871, 0.6622], ["B", 0.8545, 0.0976, 0.7294]]}, "structure_after_r2scan": {"lattice_angstrom": [[9.567, 5.524, 0.0], [-9.567, 5.524, 0.0], [0.0, 0.0, 48.188]], "sites_fractional": [["Ga", 0.0046, 0.5027, 0.5877], ["Ga", 0.1641, 0.8336, 0.5807], ["Ga", 0.9999, 0.9986, 0.584], ["Ga", 0.1681, 0.3323, 0.5817], ["Ga", 0.3344, 0.6697, 0.5812], ["Ga", 0.3351, 0.1669, 0.5818], ["Ga", 0.502, 0.5058, 0.5823], ["Ga", 0.6711, 0.831, 0.5786], ["Ga", 0.5081, 0.0009, 0.579], ["Ga", 0.6628, 0.3323, 0.5823], ["Ga", 0.8347, 0.6666, 0.5822], ["Ga", 0.8354, 0.1691, 0.5809], ["N", 0.1648, 0.6654, 0.5699], ["N", 0.3387, 0.0011, 0.5694], ["N", 0.1678, 0.1635, 0.5694], ["N", 0.3344, 0.503, 0.569], ["N", 0.5045, 0.8339, 0.5664], ["N", 0.4975, 0.3364, 0.569], ["N", 0.6698, 0.6658, 0.5675], ["N", 0.8351, 0.0013, 0.5687], ["N", 0.6685, 0.1703, 0.5679], ["N", 0.8351, 0.4969, 0.5708], ["N", 0.9983, 0.8345, 0.5682], ["N", 0.0017, 0.3372, 0.5698], ["Ga", 0.1652, 0.6652, 0.529], ["Ga", 0.3338, 0.0003, 0.5283], ["Ga", 0.1663, 0.1657, 0.5288], ["Ga", 0.3338, 0.5005, 0.5286], ["Ga", 0.5003, 0.833, 0.527], ["Ga", 0.4997, 0.3341, 0.5285], ["Ga", 0.6673, 0.666, 0.5277], ["Ga", 0.8343, 0.0006, 0.5283], ["Ga", 0.6673, 0.1678, 0.5278], ["Ga", 0.8345, 0.4996, 0.5296], ["Ga", 0.9989, 0.8338, 0.5284], ["Ga", 0.0005, 0.3353, 0.5291], ["N", 0.0, 0.5, 0.5151], ["N", 0.1667, 0.8333, 0.5151], ["N", 0.0, 0.0, 0.5151], ["N", 0.1667, 0.3333, 0.5151], ["N", 0.3333, 0.6667, 0.5151], ["N", 0.3333, 0.1667, 0.5151], ["N", 0.5, 0.5, 0.5151], ["N", 0.6667, 0.8333, 0.5151], ["N", 0.5, 0.0, 0.5151], ["N", 0.6667, 0.3333, 0.5151], ["N", 0.8333, 0.6667, 0.5151], ["N", 0.8333, 0.1667, 0.5151], ["Ga", 0.0, 0.5, 0.4745], ["Ga", 0.1667, 0.8333, 0.4745], ["Ga", 0.0, 0.0, 0.4745], ["Ga", 0.1667, 0.3333, 0.4745], ["Ga", 0.3333, 0.6667, 0.4745], ["Ga", 0.3333, 0.1667, 0.4745], ["Ga", 0.5, 0.5, 0.4745], ["Ga", 0.6667, 0.8333, 0.4745], ["Ga", 0.5, 0.0, 0.4745], ["Ga", 0.6667, 0.3333, 0.4745], ["Ga", 0.8333, 0.6667, 0.4745], ["Ga", 0.8333, 0.1667, 0.4745], ["N", 0.1667, 0.6667, 0.4612], ["N", 0.3333, 1.0, 0.4612], ["N", 0.1667, 0.1667, 0.4612], ["N", 0.3333, 0.5, 0.4612], ["N", 0.5, 0.8333, 0.4612], ["N", 0.5, 0.3333, 0.4612], ["N", 0.6667, 0.6667, 0.4612], ["N", 0.8333, 1.0, 0.4612], ["N", 0.6667, 0.1667, 0.4612], ["N", 0.8333, 0.5, 0.4612], ["N", 0.0, 0.8333, 0.4612], ["N", 1.0, 0.3333, 0.4612], ["Ga", 0.1667, 0.6667, 0.4206], ["Ga", 0.3333, 1.0, 0.4206], ["Ga", 0.1667, 0.1667, 0.4206], ["Ga", 0.3333, 0.5, 0.4206], ["Ga", 0.5, 0.8333, 0.4206], ["Ga", 0.5, 0.3333, 0.4206], ["Ga", 0.6667, 0.6667, 0.4206], ["Ga", 0.8333, 1.0, 0.4206], ["Ga", 0.6667, 0.1667, 0.4206], ["Ga", 0.8333, 0.5, 0.4206], ["Ga", 0.0, 0.8333, 0.4206], ["Ga", 1.0, 0.3333, 0.4206], ["N", 0.0, 0.5, 0.4073], ["N", 0.1667, 0.8333, 0.4073], ["N", 0.0, 0.0, 0.4073], ["N", 0.1667, 0.3333, 0.4073], ["N", 0.3333, 0.6667, 0.4073], ["N", 0.3333, 0.1667, 0.4073], ["N", 0.5, 0.5, 0.4073], ["N", 0.6667, 0.8333, 0.4073], ["N", 0.5, 0.0, 0.4073], ["N", 0.6667, 0.3333, 0.4073], ["N", 0.8333, 0.6667, 0.4073], ["N", 0.8333, 0.1667, 0.4073], ["Ga", 0.0, 0.5, 0.3667], ["Ga", 0.1667, 0.8333, 0.3667], ["Ga", 0.0, 0.0, 0.3667], ["Ga", 0.1667, 0.3333, 0.3667], ["Ga", 0.3333, 0.6667, 0.3667], ["Ga", 0.3333, 0.1667, 0.3667], ["Ga", 0.5, 0.5, 0.3667], ["Ga", 0.6667, 0.8333, 0.3667], ["Ga", 0.5, 0.0, 0.3667], ["Ga", 0.6667, 0.3333, 0.3667], ["Ga", 0.8333, 0.6667, 0.3667], ["Ga", 0.8333, 0.1667, 0.3667], ["N", 0.1667, 0.6667, 0.3534], ["N", 0.3333, 1.0, 0.3534], ["N", 0.1667, 0.1667, 0.3534], ["N", 0.3333, 0.5, 0.3534], ["N", 0.5, 0.8333, 0.3534], ["N", 0.5, 0.3333, 0.3534], ["N", 0.6667, 0.6667, 0.3534], ["N", 0.8333, 1.0, 0.3534], ["N", 0.6667, 0.1667, 0.3534], ["N", 0.8333, 0.5, 0.3534], ["N", 0.0, 0.8333, 0.3534], ["N", 1.0, 0.3333, 0.3534], ["H", 0.3333, 1.0, 0.3322], ["H", 0.1667, 0.1667, 0.3322], ["H", 0.3333, 0.5, 0.3322], ["H", 0.5, 0.8333, 0.3322], ["H", 0.6667, 0.6667, 0.3322], ["H", 0.6667, 0.1667, 0.3322], ["H", 0.8333, 0.5, 0.3322], ["H", 0.0, 0.8333, 0.3322], ["H", 1.0, 0.3333, 0.3322], ["Ga", 0.9996, 0.4947, 0.9991], ["Ga", 0.1702, 0.8366, 0.0031], ["Ga", 0.0025, 0.9983, 0.0001], ["Ga", 0.161, 0.3334, 0.9988], ["Ga", 0.3327, 0.6703, 0.0013], ["Ga", 0.3306, 0.1636, 0.0008], ["Ga", 0.4954, 0.5006, 0.9992], ["Ga", 0.659, 0.8294, 0.9985], ["Ga", 0.5, 0.001, 0.0018], ["Ga", 0.6669, 0.3318, 0.001], ["Ga", 0.8354, 0.6743, 0.9983], ["Ga", 0.8327, 0.1632, 0.0014], ["N", 0.1647, 0.6659, 0.013], ["N", 0.3354, 0.0012, 0.0152], ["N", 0.1667, 0.1695, 0.0129], ["N", 0.3288, 0.5014, 0.0129], ["N", 0.4979, 0.834, 0.0143], ["N", 0.4992, 0.3339, 0.0121], ["N", 0.6641, 0.6654, 0.0125], ["N", 0.8305, 0.9931, 0.0123], ["N", 0.6666, 0.1678, 0.0152], ["N", 0.8337, 0.503, 0.0111], ["N", 0.0029, 0.832, 0.0147], ["N", 0.9953, 0.3295, 0.0146], ["Ga", 0.1662, 0.6661, 0.0539], ["Ga", 0.3342, 0.0006, 0.0549], ["Ga", 0.1664, 0.1674, 0.0534], ["Ga", 0.3323, 0.4997, 0.0535], ["Ga", 0.5004, 0.8336, 0.0543], ["Ga", 0.5, 0.3337, 0.0534], ["Ga", 0.6665, 0.6668, 0.0531], ["Ga", 0.8326, 0.9985, 0.0533], ["Ga", 0.6669, 0.1669, 0.0547], ["Ga", 0.8339, 0.5012, 0.0528], ["Ga", 0.9998, 0.8329, 0.0544], ["Ga", 0.9995, 0.3327, 0.0541], ["N", 0.0, 0.5, 0.0672], ["N", 0.1667, 0.8333, 0.0672], ["N", 0.0, 0.0, 0.0672], ["N", 0.1667, 0.3333, 0.0672], ["N", 0.3333, 0.6667, 0.0672], ["N", 0.3333, 0.1667, 0.0672], ["N", 0.5, 0.5, 0.0672], ["N", 0.6667, 0.8333, 0.0672], ["N", 0.5, 0.0, 0.0672], ["N", 0.6667, 0.3333, 0.0672], ["N", 0.8333, 0.6667, 0.0672], ["N", 0.8333, 0.1667, 0.0672], ["Ga", 0.0, 0.5, 0.1078], ["Ga", 0.1667, 0.8333, 0.1078], ["Ga", 0.0, 0.0, 0.1078], ["Ga", 0.1667, 0.3333, 0.1078], ["Ga", 0.3333, 0.6667, 0.1078], ["Ga", 0.3333, 0.1667, 0.1078], ["Ga", 0.5, 0.5, 0.1078], ["Ga", 0.6667, 0.8333, 0.1078], ["Ga", 0.5, 0.0, 0.1078], ["Ga", 0.6667, 0.3333, 0.1078], ["Ga", 0.8333, 0.6667, 0.1078], ["Ga", 0.8333, 0.1667, 0.1078], ["N", 0.1667, 0.6667, 0.1211], ["N", 0.3333, 1.0, 0.1211], ["N", 0.1667, 0.1667, 0.1211], ["N", 0.3333, 0.5, 0.1211], ["N", 0.5, 0.8333, 0.1211], ["N", 0.5, 0.3333, 0.1211], ["N", 0.6667, 0.6667, 0.1211], ["N", 0.8333, 1.0, 0.1211], ["N", 0.6667, 0.1667, 0.1211], ["N", 0.8333, 0.5, 0.1211], ["N", 0.0, 0.8333, 0.1211], ["N", 1.0, 0.3333, 0.1211], ["Ga", 0.1667, 0.6667, 0.1617], ["Ga", 0.3333, 1.0, 0.1617], ["Ga", 0.1667, 0.1667, 0.1617], ["Ga", 0.3333, 0.5, 0.1617], ["Ga", 0.5, 0.8333, 0.1617], ["Ga", 0.5, 0.3333, 0.1617], ["Ga", 0.6667, 0.6667, 0.1617], ["Ga", 0.8333, 1.0, 0.1617], ["Ga", 0.6667, 0.1667, 0.1617], ["Ga", 0.8333, 0.5, 0.1617], ["Ga", 0.0, 0.8333, 0.1617], ["Ga", 1.0, 0.3333, 0.1617], ["N", 0.0, 0.5, 0.175], ["N", 0.1667, 0.8333, 0.175], ["N", 0.0, 0.0, 0.175], ["N", 0.1667, 0.3333, 0.175], ["N", 0.3333, 0.6667, 0.175], ["N", 0.3333, 0.1667, 0.175], ["N", 0.5, 0.5, 0.175], ["N", 0.6667, 0.8333, 0.175], ["N", 0.5, 0.0, 0.175], ["N", 0.6667, 0.3333, 0.175], ["N", 0.8333, 0.6667, 0.175], ["N", 0.8333, 0.1667, 0.175], ["Ga", 0.0, 0.5, 0.2156], ["Ga", 0.1667, 0.8333, 0.2156], ["Ga", 0.0, 0.0, 0.2156], ["Ga", 0.1667, 0.3333, 0.2156], ["Ga", 0.3333, 0.6667, 0.2156], ["Ga", 0.3333, 0.1667, 0.2156], ["Ga", 0.5, 0.5, 0.2156], ["Ga", 0.6667, 0.8333, 0.2156], ["Ga", 0.5, 0.0, 0.2156], ["Ga", 0.6667, 0.3333, 0.2156], ["Ga", 0.8333, 0.6667, 0.2156], ["Ga", 0.8333, 0.1667, 0.2156], ["N", 0.1667, 0.6667, 0.2289], ["N", 0.3333, 1.0, 0.2289], ["N", 0.1667, 0.1667, 0.2289], ["N", 0.3333, 0.5, 0.2289], ["N", 0.5, 0.8333, 0.2289], ["N", 0.5, 0.3333, 0.2289], ["N", 0.6667, 0.6667, 0.2289], ["N", 0.8333, 1.0, 0.2289], ["N", 0.6667, 0.1667, 0.2289], ["N", 0.8333, 0.5, 0.2289], ["N", 0.0, 0.8333, 0.2289], ["N", 1.0, 0.3333, 0.2289], ["H", 0.3333, 1.0, 0.25], ["H", 0.1667, 0.1667, 0.25], ["H", 0.3333, 0.5, 0.25], ["H", 0.5, 0.8333, 0.25], ["H", 0.6667, 0.6667, 0.25], ["H", 0.6667, 0.1667, 0.25], ["H", 0.8333, 0.5, 0.25], ["H", 0.0, 0.8333, 0.25], ["H", 1.0, 0.3333, 0.25], ["B", 0.2764, 0.7853, 0.9474], ["B", 0.7762, 0.1176, 0.7793], ["O", 0.3645, 0.0732, 0.737], ["B", 0.4431, 0.8515, 0.6917], ["B", 0.078, 0.283, 0.8214], ["B", 0.1468, 0.397, 0.6354], ["O", 0.3846, 0.7421, 0.6167], ["O", 0.4805, 0.6292, 0.8756], ["O", 0.5884, 0.2489, 0.9162], ["O", 0.2651, 0.9986, 0.9224], ["O", 0.1126, 0.4411, 0.7569], ["O", 0.0723, 0.0297, 0.8071], ["O", 0.6939, 0.0504, 0.6595], ["O", 0.7271, 0.4355, 0.8864], ["O", 0.7117, 0.0402, 0.8019], ["O", 0.4556, 0.5092, 0.9624], ["B", 0.6633, 0.1357, 0.9613], ["B", 0.9373, 0.2425, 0.9041], ["O", 0.1593, 0.0072, 0.7636], ["B", 0.5176, 0.8318, 0.6203], ["O", 0.1102, 0.4925, 0.6238], ["O", 0.9264, 0.9866, 0.6684], ["O", 0.1438, 0.8548, 0.617], ["O", 0.1139, 0.786, 0.6971], ["O", 0.5294, 0.6222, 0.8281], ["O", 0.1755, 0.8686, 0.882], ["B", 0.6078, 0.3153, 0.6776], ["B", 0.1034, 0.0838, 0.8336], ["O", 0.5848, 0.2052, 0.8684], ["O", 0.7758, 0.242, 0.7766], ["B", 0.7902, 0.4854, 0.7082], ["B", 0.4934, 0.0828, 0.7387], ["O", 0.6221, 0.7935, 0.6191], ["O", 0.794, 0.1744, 0.7201], ["O", 0.3234, 0.7811, 0.706], ["O", 0.9628, 0.9968, 0.6204], ["O", 0.494, 0.3663, 0.7974], ["O", 0.4936, 0.2829, 0.6611], ["O", 0.464, 0.7045, 0.9203], ["O", 0.3411, 0.0949, 0.8643], ["B", 0.6604, 0.9089, 0.8122], ["B", 0.2653, 0.0611, 0.6424], ["O", 0.6608, 0.2272, 0.677], ["O", 0.5719, 0.8759, 0.8341], ["B", 0.3132, 0.7135, 0.8021], ["O", 0.6032, 0.4276, 0.9484], ["O", 0.1062, 0.4258, 0.709], ["B", 0.9339, 0.8517, 0.95], ["B", 0.4976, 0.2572, 0.6337], ["O", 0.9603, 0.5749, 0.6271], ["O", 0.4116, 0.7817, 0.7811], ["B", 0.5231, 0.4877, 0.9416], ["O", 0.2388, 0.8695, 0.9637], ["B", 0.6154, 0.7752, 0.6777], ["B", 0.5502, 0.6021, 0.8551], ["O", 0.7859, 0.1414, 0.9643], ["O", 0.5189, 0.522, 0.9145], ["B", 0.2774, 0.0082, 0.9503], ["O", 0.9366, 0.8722, 0.9219], ["O", 0.7195, 0.8586, 0.6953], ["O", 0.5146, 0.9956, 0.6929], ["B", 0.8462, 0.0147, 0.8836], ["O", 0.8808, 0.625, 0.709], ["O", 0.9322, 0.2942, 0.8782], ["O", 0.1896, 0.7152, 0.6487], ["O", 0.0244, 0.97, 0.9642], ["O", 0.8184, 0.6712, 0.895], ["O", 0.51, 0.9784, 0.7507], ["O", 0.1204, 0.3248, 0.9623], ["O", 0.8156, 0.1709, 0.6186], ["O", 0.8197, 0.6785, 0.6196], ["B", 0.1845, 0.7315, 0.7107], ["O", 0.1798, 0.321, 0.6188], ["B", 0.5907, 0.6587, 0.6333], ["B", 0.7263, 0.5559, 0.8807], ["B", 0.622, 0.09, 0.677], ["O", 0.681, 0.6019, 0.7948], ["O", 0.3141, 0.1303, 0.8006], ["B", 0.9758, 0.7044, 0.6894], ["O", 0.102, 0.9991, 0.8547], ["O", 0.1542, 0.0643, 0.6516], ["O", 0.2488, 0.7768, 0.9201], ["B", 0.2057, 0.9874, 0.8669], ["B", 0.7052, 0.0762, 0.6319], ["O", 0.7277, 0.4193, 0.7884], ["B", 0.9093, 0.2134, 0.8554], ["B", 0.9032, 0.6567, 0.6368], ["O", 0.5237, 0.5382, 0.6197], ["O", 0.9579, 0.2778, 0.8302], ["O", 0.8225, 0.4005, 0.723], ["O", 0.2047, 0.5836, 0.7985], ["B", 0.0449, 0.3783, 0.9505], ["O", 0.533, 0.0249, 0.9636], ["O", 0.6722, 0.4363, 0.6918], ["O", 0.3061, 0.9678, 0.6511], ["O", 0.5983, 0.7944, 0.9621], ["B", 0.3997, 0.8776, 0.7656], ["B", 0.093, 0.4414, 0.6813], ["B", 0.8511, 0.805, 0.9003], ["O", 0.9898, 0.337, 0.9245], ["O", 0.5474, 0.1827, 0.7938], ["B", 0.0745, 0.5766, 0.6438], ["B", 0.6316, 0.2989, 0.8895], ["B", 0.2124, 0.8385, 0.6393], ["O", 0.6971, 0.817, 0.8018], ["O", 0.3501, 0.7275, 0.9603], ["B", 0.014, 0.016, 0.6464], ["O", 0.8497, 0.0706, 0.8579], ["O", 0.8438, 0.081, 0.7602], ["B", 0.6183, 0.3194, 0.9405], ["B", 0.4816, 0.7406, 0.9475], ["O", 0.6405, 0.5546, 0.8603], ["O", 0.9348, 0.7114, 0.6628], ["O", 0.0263, 0.4819, 0.9625], ["O", 0.329, 0.7835, 0.8266], ["B", 0.1797, 0.0572, 0.79], ["B", 0.8561, 0.9667, 0.6924], ["B", 0.4505, 0.2265, 0.7971], ["O", 0.1427, 0.3484, 0.7979], ["O", 0.614, 0.2985, 0.6191], ["O", 0.6033, 0.2102, 0.7324], ["O", 0.9123, 0.0504, 0.7151], ["B", 0.2268, 0.8784, 0.9076], ["O", 0.8028, 0.8745, 0.8842], ["O", 0.2747, 0.8771, 0.7667], ["O", 0.3279, 0.1269, 0.9639], ["O", 0.4527, 0.9606, 0.8603], ["O", 0.8493, 0.7233, 0.9618], ["O", 0.6694, 0.2731, 0.9621], ["O", 0.0281, 0.5083, 0.6704], ["B", 0.4875, 0.6186, 0.9036], ["O", 0.8878, 0.1, 0.9066], ["B", 0.4595, 0.0847, 0.8644], ["B", 0.1527, 0.4618, 0.7838], ["B", 0.6337, 0.463, 0.794], ["B", 0.6845, 0.2801, 0.7869], ["B", 0.4516, 0.874, 0.8398], ["B", 0.113, 0.5013, 0.7321], ["B", 0.7414, 0.2592, 0.7265], ["B", 0.2631, 0.9839, 0.7548], ["O", 0.1237, 0.6291, 0.7303], ["O", 0.3605, 0.1674, 0.6222], ["O", 0.5733, 0.9791, 0.6174], ["O", 0.492, 0.7778, 0.6771], ["O", 0.1283, 0.2151, 0.8383], ["O", 0.6219, 0.6797, 0.6605], ["B", 0.634, 0.6784, 0.8083], ["O", 0.1496, 0.3856, 0.6635], ["B", 0.8511, 0.1024, 0.7323]]}, "definitions": "The barrier for holes is the channel's valence edge less the insulator's, and that for electrons is the insulator's conduction edge less the channel's. By our own rule, the glass's valence edge passes over one filled level for every 20 anions, which in oxides usually puts it 0.2 to 0.7 eV under the highest, and with nitrogen can put it further. Its conduction edge passes over up to as many empty levels that are spread over fewer than ten atoms.", "run_times": ["r²SCAN and HSE06 on the channel's crystal (4 atoms): 11 s on 16 vCPUs (Intel Xeon).", "melt, quench and vibrations of the glass with PET-MAD, 6 runs (130 atoms): 1,594 to 1,760 s each on 4 vCPUs (Intel Xeon).", "r²SCAN relaxation of the glass in the DFT code, 6 runs (130 atoms): 505 to 1,236 s each on 16 vCPUs (AMD EPYC, Intel Xeon).", "levels of the glass in the DFT code, once with HSE06 and twice with dielectric-dependent PBE0, 6 runs (130 atoms): 222 to 370 s each on 16 vCPUs (AMD EPYC, Intel Xeon).", "melt and quench of the insulator on the channel with PET-MAD, 10 runs (317 atoms): 855 to 2,147 s each on 16 vCPUs (AMD EPYC, Intel Xeon).", "r²SCAN relaxation of the stack in the DFT code, 10 runs (407 atoms): 371 to 999 s each on 16 vCPUs (AMD EPYC, Intel Xeon)."]}